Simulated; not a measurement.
{"formula": "Nd3CuGeSe7", "space_group": "P6_3", "property": "Bader charges", "method": {"name": "r²SCAN+rVV10, with Bader's analysis of the density", "program": "our DFT code", "known_error": "In our tests on ten compounds of lanthanides with 4f in the core, our DFT code's charge on the lanthanide was 0.03 to 0.08 e higher than VASP's, and no other element's differed by more."}, "notes": ["Sites are numbered by element in the order of the structure's list, and are given only where an element's atoms differ by 0.05 e or more.", "A Bader charge is not an oxidation state: in a salt it's usually smaller, and in an alloy it also counts how the atoms share the space.", "Our own script averages the atoms' charges, and gives any maximum of the density on a bond between two like atoms of a non-metal or metalloid to those atoms.", "The remaining notes are on the crystal's structure and ground state.", "Nd is calculated as trivalent, with its 4f electrons held in the core, so their moment and levels are left out. Its PAW file is pslibrary's, regenerated with an added f projector that was set by agreement with VASP.", "r²SCAN+rVV10 puts Cu's and Ag's filled d levels too high, so such a compound's gap is typically 0.6 to 1.1 eV too narrow, and can close."], "values": {"mean_charges_e": {"Nd": 1.88, "Cu": 0.28, "Ge": 1.04, "Se": -1.0}, "charges_of_unlike_sites_e": {"Se1": -0.92, "Se2": -1.11, "Se3": -0.9}, "mean_basin_volumes_Å3": {"Nd": 19.6, "Cu": 14.5, "Ge": 14.4, "Se": 29.5}}, "structure": {"cell": {"a": 10.55, "c": 6.097}, "sites": [["Nd", "6c", 0.1315, 0.3561, 0], ["Cu", "2a", 0, 0, 0.0321], ["Ge", "2b", "1/3", "2/3", 0.4157], ["Se", "2b", "1/3", "2/3", 0.7964], ["Se", "6c", 0.0952, 0.256, 0.5203], ["Se", "6c", 0.0982, 0.5787, 0.2596]], "relaxed_in": "r²SCAN+rVV10", "starting_structure": "a calculated one from the Materials Project"}, "ground_state": {"method": "r²SCAN+rVV10", "program": "our DFT code", "energy_above_hull_meV_per_atom": 0, "magnetic_order_without_4f_moments": "none"}, "run_times": {"this_property": ["Our DFT code, r²SCAN+rVV10 single point with Bader charges (24 atoms, 96 k-points): 46 s on 16 vCPUs (AMD EPYC)."]}}